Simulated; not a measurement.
{"formula": "SiAs4Te7", "space_group": "P-3m1", "property": "electric field gradients and quadrupole couplings", "method": {"name": "r²SCAN+rVV10", "program": "dft", "known_error": "In our tests on 74 crystals, 83 quadrupole couplings of various elements lay typically 10% from the measured ones, and within 25% four times in five, though small ones can be far off."}, "notes": ["The gradients are for atoms at rest. Vzz is the tensor's principal value of largest size. A coupling is the size of eQVzz/h, for the isotope's tabulated quadrupole moment Q (Stone, IAEA, INDC(NDS)-0833, 2021). A site's number counts its element's sites in the structure's order.", "Spin–orbit coupling is left out, which can move the gradients at and beside Te. In our tests it moved some heavy elements' by next to nothing, and Bi's in Bi₂Se₃ by over half.", "The remaining notes are on the crystal's structure and ground state.", "With spin–orbit coupling a gap in r²SCAN+rVV10 is usually too narrow, so it needn't be nearer the real one than the gap without."], "caution": "The crystal's structure or ground state is in some doubt; see the notes after the results.", "structure": {"cell": {"a": 4.054, "c": 23.081}, "sites": [["Si", "1a", 0, 0, 0], ["As", "2d", "1/3", "2/3", 0.1527], ["As", "2d", "1/3", "2/3", 0.4203], ["Te", "1b", 0, 0, 0.5], ["Te", "2c", 0, 0, 0.2212], ["Te", "2d", "1/3", "2/3", 0.6486], ["Te", "2d", "1/3", "2/3", 0.9291]], "relaxed_in": "r²SCAN+rVV10", "starting_structure": "a calculated one from the Alexandria database"}, "values": {"sites": {"Si": {"Vzz_1e21_V_per_m2": 0.47, "asymmetry": 0.0}, "As1": {"Vzz_1e21_V_per_m2": 1.22, "asymmetry": 0.0, "Vzz_axis": "along c", "isotope": "75As", "quadrupole_coupling_size_MHz": 9.17, "highest_NQR_line_MHz": 4.58}, "As2": {"Vzz_1e21_V_per_m2": 1.59, "asymmetry": 0.0, "Vzz_axis": "along c", "isotope": "75As", "quadrupole_coupling_size_MHz": 12.0, "highest_NQR_line_MHz": 5.99}, "Te1": {"Vzz_1e21_V_per_m2": 8.86, "asymmetry": 0.0}, "Te2": {"Vzz_1e21_V_per_m2": -6.73, "asymmetry": 0.0}, "Te3": {"Vzz_1e21_V_per_m2": -6.41, "asymmetry": 0.0}, "Te4": {"Vzz_1e21_V_per_m2": 4.82, "asymmetry": 0.0}}}, "ground_state": {"method": "r²SCAN+rVV10", "program": "dft", "energy_above_hull_meV_per_atom": 73, "magnetic_order": "none"}, "notes_on_the_results": {"notes": ["By Löwdin's projections, As1's p orbital along the axis of Vzz holds 1.01 electrons, and the two across it 1.02 each on average; As2's p orbital along the axis of Vzz holds 1.00 electrons, and the two across it 1.02 each on average. These counts move charge from anions to cations, so they compare only between sites with like neighbours, and to about 0.03 electron. In our tests an imbalance of under 0.2 electron followed the gradient poorly.", "The remaining notes are on the crystal's structure and ground state.", "In r²SCAN+rVV10, a gap as narrow as this crystal's is often half the real one, or less."]}, "run_times": {"this_property": ["r²SCAN+rVV10 single point with electric field gradients (12 atoms, 144 k-points): 22 s on 4 vCPUs (AMD EPYC).", "r²SCAN+rVV10 single point (12 atoms, 144 k-points): 32 s on 4 vCPUs (AMD EPYC).", "Together these used 3.6 vCPU-minutes."]}}